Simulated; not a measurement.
{"formula": "In4AsP3", "space_group": "Amm2", "property": "self-trapping of a carrier as a small polaron", "of": {"carrier": "hole"}, "method": {"name": "r²SCAN+rVV10 supercell at one k-point, searched from several distortions in PBEsol, with the carrier's self-interaction avoided by taking its energy from an orbital of the distorted, neutral cell and its forces from a run with a twentieth of it", "program": "VASP 6.6.1, with our DFT code for the permittivities", "known_error": "In 34 cases in oxides and halides, of which only three were free holes, it agreed with measurement on whether a carrier traps itself."}, "notes": ["Only a few of the crystal's bonds and sites were distorted, so a trap elsewhere isn't ruled out."], "caution": "The crystal's structure or ground state is in some doubt; see the notes after the results.", "structure": {"cell": {"a": 4.195, "b": 8.392, "c": 11.87}, "sites": [["In", "2a", 0, 0, 0], ["In", "2a", 0, 0, 0.4955], ["In", "4e", 0.5, 0.2456, 0.2438], ["As", "2b", 0.5, 0, 0.8704], ["P", "2b", 0.5, 0, 0.371], ["P", "4d", 0, 0.2493, 0.6208]], "relaxed_in": "r²SCAN+rVV10", "starting_structure": "a calculated one from the Materials Project"}, "values": {"trapping_energy_eV": 0.0}, "ground_state": {"method": "r²SCAN+rVV10", "program": "our DFT code", "energy_above_hull_meV_per_atom": 4, "magnetic_order": "none"}, "notes_on_the_results": {"notes": ["The supercell has 48 atoms, and its images lie 11.1 Å apart. In that cell, at one mean-value k-point, away from Γ, VASP relaxed three starting distortions with PBEsol, in which none bound the hole, and then the likeliest of them with r²SCAN+rVV10. In r²SCAN+rVV10, at that k-point, the undistorted cell's highest filled orbital is 46% on P, 28% on As and 27% on In, counting only what lies within spheres about the atoms.", "No self-trapped hole was found. From the likeliest starting structure it spread too far to count as localised in both functionals, even when the forces that it exerts on the atoms were artificially increased. So the trapping energy is given as 0. A large polaron, wider than the cell, isn't ruled out.", "A starting distortion around a single atom was calculated for P, As and In. A lower state may have been missed, since the starting structures covered one of the three sites of In.", "The remaining notes are on the crystal's structure and ground state.", "At its size, the gap in r²SCAN+rVV10 is typically 20 to 40% too narrow, by our tests, and can be under half the real one."]}, "run_times": {"this_property": ["Our DFT code, r²SCAN single point, 2 runs (8 atoms): 9 s (54 k-points) and 14 s (225 k-points) on 4 vCPUs (AMD EPYC).", "Our DFT code, r²SCAN single point with band energies (8 atoms, 120 k-points, bands at 124 k-points): 11 s on 16 vCPUs (AMD EPYC).", "Our DFT code, r²SCAN single point with band energies (8 atoms, 120 k-points, bands at 4 k-points): 10 s on 4 vCPUs (AMD EPYC).", "Our DFT code, r²SCAN DFPT Γ-point phonons, permittivity and Born charges with their ground state (8 atoms, 225 k-points, further k-points of its own for the field's response): 78 s on 16 vCPUs (AMD EPYC)."]}}